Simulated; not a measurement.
{"property": "core-level binding energies and their shifts (XPS)", "surface": "hydroxylated monoclinic HfO₂(-111), with 2.3 terminal OH and 2.3 bridging OH per nm²", "species": "RuCpEt(CO)2 (dicarbonyl(cyclopentadienyl)(ethyl)ruthenium), adsorbed whole. 1 of its O is bonded to 1 Hf of the surface.", "structure_from": "r²SCAN+rVV10 in our DFT code relaxed it, after a search with a learned potential. It's the lowest structure found in which the adsorbate stays whole, and its reactions, which may lead lower, weren't searched for. In that functional it lies at -1.25 eV from the clean slab and the free adsorbate.", "series": ["Core levels after adsorption of compounds of Ru on hydroxylated monoclinic HfO₂(-111), with 2.3 terminal OH and 2.3 bridging OH per nm², changing the ligands", "Core levels after adsorption of RuCpEt(CO)2 on hydroxylated crystalline oxides, changing the oxide", "Core levels after adsorption of RuCpEt(CO)2 on the metals, nitrides and oxides that meet in selective deposition, changing the surface"], "slab": "The slab was cut from the bulk crystal, with 3 trilayers, of which the lowest is held. Water was split on it, at places that were sought with the learned potential PET-MAD and ranked in r²SCAN+rVV10. Its back has the same ending, which is held too. Here its cell has 22 H, 80 O, 36 Hf, Ru and 9 C in all, on 1.31 nm², which makes 0.76 of the added species per nm². A terminal OH can lean over to bridge two Hf at almost no change of energy, so an adsorbate can move it. On the like face of ZrO₂ every OH is bridging.", "definition": "A binding energy is the energy that takes one electron out of that atom's core shell, with the other electrons relaxed and the nuclei held, as in the main line of an X-ray photoelectron spectrum (XPS). It counts from the clean face's vacuum level, with the substrate's own lines held where they are on the clean face, as spectra are aligned in practice. A measured spectrum counts from the sample's Fermi level, and so lies several eV lower, so it's the distances between the lines here, the substrate's included, that compare with one. A shift is this line less the other, so that a positive one is a higher binding energy. Its initial-state part is the change in the depth of the shell's Kohn–Sham level without a hole, and its final-state part is the rest, which is negative where the hole is better screened. Satellites, multiplets and vibrations are left out.", "method": "Plane-wave PAW DFT in VASP 6.6.1, in r²SCAN, HSE06 and PBEsol, all on that one structure, with a cutoff of 450 eV, real-space projectors, Gaussian smearing of 0.05 eV, the Γ point, and the Coulomb kernel cut off across the vacuum. The PAW files are H, O, Hf_sv_GW, Ru and C. Each energy is the difference of two self-consistent total energies, with and without the hole (ΔSCF). The hole is spherical and has no spin, and the rest of the core is frozen. The runs have no spin. The electron leaves the slab. Our own classical correction turns the thin slab, with a hole in every cell, into a thick solid with one hole. It treats the hole as a charge in a layered dielectric (after Komsa and Pasquarello, Phys. Rev. Lett. 110, 095505, 2013), whose permittivity is the slab's own answer to a field in r²SCAN. With a hole the bands' fillings are held, with few or no empty bands, so VASP's warnings of too few bands and of their order are expected. The energy is minimised until a step gains under 3 meV, or for at most 16 steps (twice, if those still gain over 30), in PBEsol from the ground state's orbitals, and then in each other functional from the last one's. That aims at the state which grows out of the ground state, though where the hole pulls an empty level down, electrons can drift into it. Charges are Bader's, from critic2, and count the hole's own. They're only a rough guide to a shift, since a hole makes its atom's basin swell, and the border between two atoms of one element moves easily. So a species' gain of Bader electrons overstates what the hole draws from the slab, most of all where its atom is bonded to the surface. A bond here is a distance within about 0.4 Å of the sum of two covalent radii.", "scale": "The calculation gives only differences, so each functional is made to match one measured line of each element, which no shift depends on: Ru 3d5/2 at 280 eV from the Fermi level in ruthenium (as given by the X-Ray Data Booklet), with HSE06 made to match r²SCAN on RuCp2 gas instead; O 1s at 539.9 eV in H2O gas (as given by Ozaki et al., 2016); C 1s at 290.84 eV in CH4 gas (as given by Wang and Chong, 2025); Hf 4f7/2 at 14.2 eV from the Fermi level in hafnium (as given by the X-Ray Data Booklet), with HSE06 made to match r²SCAN on HfCl4 gas instead. ", "known_errors": "Our lab check was on OH, water and small molecules on oxides, half of them on TiO₂. r²SCAN missed 14 measured shifts between two lines of one element in one sample by 0.30 eV on average, or 11% of their mean size (HSE06 by 0.31 eV and PBEsol by 0.29 eV), and by 1.1 at most, and had the right sign in 14 of the 14 of 0.2 eV or more. It missed 4 distances between lines of unlike elements by 0.34 eV on average, or 0.16% (HSE06 by 0.26 eV and PBEsol by 0.53 eV), and by 0.5 at most. That met our own marks. It had no case like this one, with such a species on this sort of substrate, so these values' errors may be larger. A transition metal's own line in a compound is less sure: r²SCAN missed 6 measured shifts of Ti, Cr, Fe and Co between gases by 0.45 eV on average, or 18% (HSE06 by 0.30 eV). The scale of Ru and Hf is set in a metallic crystal, and carries over to other materials less well. On such scales r²SCAN's binding energies of gases were off from measurements by -0.1 to +0.1 eV for Sn, -1.2 to -0.3 eV for Ti, -1.1 to -0.3 eV for Cr, +0.3 to +0.4 eV for Fe and +0.2 to +0.9 eV for Co (at most 0.3%), and no other element was tested. A distance between such a line and another element's has that error too, and shifts between like compounds should be surer. On the molecules by which we chose the PAW files, r²SCAN's shifts differed on average from those of all-electron PySCF, whose whole core relaxes, by 0.34 eV for Ru (5%; 3 molecules; 0.07 eV in the final-state part alone), 0.03 eV for O (2%; 8 molecules; 0.05 eV in the final-state part alone), 0.05 eV for C (1%; 10 molecules; 0.03 eV in the final-state part alone) and 0.04 eV for Hf (2%; 3 molecules; 0.25 eV in the final-state part alone). In tests on a few insulators and semiconductors, a line moved by 0.03 eV on average and 0.16 at most with the holes twice as far apart, at the same coverage (21 holes, in PBEsol); by 0.03 eV on average and 0.10 at most with a thicker slab (9 holes, in PBEsol); by 0.01 eV on average and 0.08 at most with a finer k-mesh (15 holes, in PBEsol); by 0.03 eV on average and 0.13 at most with a cutoff of 600 eV and exact projectors (9 holes, in r²SCAN). Between our thin slabs of one compound, the distance of the substrate's own lines from each other varies by up to about 0.4 eV (0.7 in SrTiO₃). No shift of a surface species from a free molecule was checked against measurements, and such a one also has the error of the face's vacuum level. The lines are for this coverage, and include the field of the species in the other cells. In three PBEsol tests outside metals, a quarter of the coverage moved a line by 0.14 to 0.37 eV, or 14 to 27% of the species' change to the vacuum level. A line also depends on its structure: bonds 0.02 Å shorter moved one molecule's Hf 4f by 0.22 eV.", "substrate": {"about": "Its own lines are of a hole on one atom near the clean slab's middle, which is only 5 Å under its outermost atoms, moved by their initial-state shifts to the mean of that element's atoms there.", "binding_energy_eV": {"Hf 4f7/2": {"r²SCAN": 21.33, "HSE06": 21.31, "PBEsol": 20.97}, "O 1s": {"r²SCAN": 535.2, "HSE06": 535.2, "PBEsol": 535.35}}, "standard_deviation_of_those_atoms'_levels_in_r²SCAN_eV": {"Hf": 0.05, "O": 0.21}, "electronic_permittivity_in_the_slab's_middle_in_r²SCAN": 4.5, "change_of_the_vacuum_level_from_the_clean_face's_in_r²SCAN_eV": -0.67}, "lines": [{"line": "Ru 3d5/2", "atom": "Ru1", "which_is": "Ru in RuCpEt(CO)2, bonded to 8 C", "atoms_like_it_with_itself": 1, "bond_lengths_ang": {"C": "1.82 to 2.30"}, "height_over_the_clean_face's_outermost_heavy_atom_ang": 2.5, "binding_energy_eV": {"r²SCAN": 287.28, "HSE06": 287.22, "PBEsol": 287.01}, "shifts": [{"from": "free RuCpEt(CO)2's Ru bonded to 8 C", "eV": {"r²SCAN": 0.01, "HSE06": 0.02, "PBEsol": -0.07}, "initial-state_part_in_r²SCAN_eV": 1.01, "final-state_part_in_r²SCAN_eV": -1.0}], "in_r²SCAN": {"bader_charge_without_and_with_the_hole_e": [0.78, 0.42], "species'_gain_of_bader_electrons_with_the_hole": 0.1, "correction_for_the_hole's_images_already_included_eV": 2.95}}, {"line": "O 1s", "atom": "O2", "which_is": "O in RuCpEt(CO)2, bonded to C, and to Hf of the surface", "atoms_like_it_with_itself": 1, "bond_lengths_ang": {"C": [1.17], "surface Hf": [2.43]}, "height_over_the_clean_face's_outermost_heavy_atom_ang": 0.7, "binding_energy_eV": {"r²SCAN": 538.72, "HSE06": 538.77, "PBEsol": 538.67}, "shifts": [{"from": "the substrate's own line", "eV": {"r²SCAN": 3.51, "HSE06": 3.58, "PBEsol": 3.32}, "initial-state_part_in_r²SCAN_eV": 2.88, "final-state_part_in_r²SCAN_eV": 0.63}, {"from": "free RuCpEt(CO)2's O bonded to C", "eV": {"r²SCAN": -0.08, "HSE06": -0.1, "PBEsol": -0.15}, "initial-state_part_in_r²SCAN_eV": 1.05, "final-state_part_in_r²SCAN_eV": -1.13}], "in_r²SCAN": {"bader_charge_without_and_with_the_hole_e": [-1.22, -0.75], "species'_gain_of_bader_electrons_with_the_hole": 0.12, "correction_for_the_hole's_images_already_included_eV": 2.86}}, {"line": "C 1s", "atom": "C3", "which_is": "C in RuCpEt(CO)2, bonded to 2 H, C and Ru", "atoms_like_it_with_itself": 1, "bond_lengths_ang": {"H": [1.09, 1.1], "C": [1.52], "Ru": [2.16]}, "height_over_the_clean_face's_outermost_heavy_atom_ang": 1.2, "binding_energy_eV": {"r²SCAN": 289.17, "HSE06": 289.18, "PBEsol": 289.26}, "shifts": [{"from": "free RuCpEt(CO)2's C bonded to 2 H, C and Ru", "eV": {"r²SCAN": -0.26, "HSE06": -0.24, "PBEsol": -0.34}, "initial-state_part_in_r²SCAN_eV": 0.92, "final-state_part_in_r²SCAN_eV": -1.18}], "in_r²SCAN": {"bader_charge_without_and_with_the_hole_e": [-0.12, -1.06], "species'_gain_of_bader_electrons_with_the_hole": 0.11, "correction_for_the_hole's_images_already_included_eV": 2.85}}, {"line": "O 1s", "atom": "O4", "which_is": "O in RuCpEt(CO)2, bonded to C", "atoms_like_it_with_itself": 1, "bond_lengths_ang": {"C": [1.15]}, "height_over_the_clean_face's_outermost_heavy_atom_ang": 4.0, "binding_energy_eV": {"r²SCAN": 538.81, "HSE06": 538.91, "PBEsol": 538.76}, "shifts": [{"from": "the substrate's own line", "eV": {"r²SCAN": 3.61, "HSE06": 3.71, "PBEsol": 3.41}, "initial-state_part_in_r²SCAN_eV": 2.69, "final-state_part_in_r²SCAN_eV": 0.92}, {"from": "free RuCpEt(CO)2's O bonded to C", "eV": {"r²SCAN": 0.03, "HSE06": 0.05, "PBEsol": -0.04}, "initial-state_part_in_r²SCAN_eV": 0.88, "final-state_part_in_r²SCAN_eV": -0.85}], "in_r²SCAN": {"bader_charge_without_and_with_the_hole_e": [-1.15, -0.68], "species'_gain_of_bader_electrons_with_the_hole": 0.09, "correction_for_the_hole's_images_already_included_eV": 3.04}}, {"line": "C 1s", "atom": "C5", "which_is": "C in RuCpEt(CO)2, bonded to O and Ru", "atoms_like_it_with_itself": 2, "bond_lengths_ang": {"O": [1.15], "Ru": [1.86]}, "height_over_the_clean_face's_outermost_heavy_atom_ang": 3.4, "binding_energy_eV": {"r²SCAN": 292.67, "HSE06": 293.12, "PBEsol": 292.59}, "shifts": [{"from": "free RuCpEt(CO)2's C bonded to O and Ru", "eV": {"r²SCAN": -0.01, "HSE06": 0.0, "PBEsol": -0.09}, "initial-state_part_in_r²SCAN_eV": 0.86, "final-state_part_in_r²SCAN_eV": -0.87}], "in_r²SCAN": {"bader_charge_without_and_with_the_hole_e": [0.97, 0.37], "species'_gain_of_bader_electrons_with_the_hole": 0.1, "range_of_the_like_atoms'_initial-state_shifts_from_this_one_eV": [0.0, 0.28], "correction_for_the_hole's_images_already_included_eV": 3.0}}, {"line": "C 1s", "atom": "C6", "which_is": "C in RuCpEt(CO)2, bonded to H, 2 C and Ru", "atoms_like_it_with_itself": 5, "bond_lengths_ang": {"H": [1.08], "C": [1.42, 1.43], "Ru": [2.29]}, "height_over_the_clean_face's_outermost_heavy_atom_ang": 3.9, "binding_energy_eV": {"r²SCAN": 290.47, "HSE06": 290.54, "PBEsol": 290.53}, "shifts": [{"from": "free RuCpEt(CO)2's C bonded to H, 2 C and Ru (the one at 290.69 eV in r²SCAN, 1.42, 1.43 and 2.29 Å from its heavy neighbours)", "eV": {"r²SCAN": -0.21, "HSE06": -0.22, "PBEsol": -0.26}, "initial-state_part_in_r²SCAN_eV": 0.66, "final-state_part_in_r²SCAN_eV": -0.87}], "in_r²SCAN": {"bader_charge_without_and_with_the_hole_e": [-0.09, -1.25], "species'_gain_of_bader_electrons_with_the_hole": 0.09, "range_of_the_like_atoms'_initial-state_shifts_from_this_one_eV": [-0.19, 0.11], "correction_for_the_hole's_images_already_included_eV": 3.04}}, {"line": "C 1s", "atom": "C7", "which_is": "C in RuCpEt(CO)2, bonded to 3 H and C", "atoms_like_it_with_itself": 1, "bond_lengths_ang": {"H": [1.09, 1.09, 1.1], "C": [1.52]}, "height_over_the_clean_face's_outermost_heavy_atom_ang": 1.9, "binding_energy_eV": {"r²SCAN": 289.71, "HSE06": 289.7, "PBEsol": 289.66}, "shifts": [{"from": "free RuCpEt(CO)2's C bonded to 3 H and C", "eV": {"r²SCAN": -0.42, "HSE06": -0.4, "PBEsol": -0.5}, "initial-state_part_in_r²SCAN_eV": 0.61, "final-state_part_in_r²SCAN_eV": -1.03}], "in_r²SCAN": {"bader_charge_without_and_with_the_hole_e": [0.01, -1.09], "species'_gain_of_bader_electrons_with_the_hole": 0.09, "correction_for_the_hole's_images_already_included_eV": 2.89}}, {"line": "Hf 4f7/2", "atom": "Hf8", "which_is": "surface Hf bonded to 6 O, and to O of the species", "atoms_like_it_with_itself": 1, "bond_lengths_ang": {"O": [2.03, 2.05, 2.13, 2.16, 2.17, 2.23], "species O": [2.43]}, "height_over_the_clean_face's_outermost_heavy_atom_ang": -1.6, "binding_energy_eV": {"r²SCAN": 21.62, "HSE06": 21.65, "PBEsol": 21.25}, "shifts": [{"from": "the substrate's own line", "eV": {"r²SCAN": 0.29, "HSE06": 0.34, "PBEsol": 0.27}, "initial-state_part_in_r²SCAN_eV": 0.24, "final-state_part_in_r²SCAN_eV": 0.05}], "in_r²SCAN": {"bader_charge_without_and_with_the_hole_e": [2.67, 2.81], "correction_for_the_hole's_images_already_included_eV": 2.49}}], "agreement_of_the_functionals": {"shifts_whose_sign_they_agree_on": 6, "shifts_whose_sign_they_disagree_on": 0, "other_shifts_within_0.1_eV_of_zero_in_one_or_more": 4, "their_mean_span": "0.12 eV, or 14% of the shifts' mean size"}, "clean_face's_top_atoms'_binding_energies_in_r²SCAN_eV": ["O bonded to H and Hf, 0.0 Å deep: 535.96", "Hf bonded to 7 O, 1.9 Å deep: 21.28", "Hf bonded to 7 O, 2.2 Å deep: 21.59", "O bonded to H and 2 Hf, 0.6 Å deep: 536.22", "O bonded to 3 Hf, 1.3 Å deep: 534.75", "O bonded to 3 Hf, 1.2 Å deep: 535.15", "Hf bonded to 6 O, 1.9 Å deep: 21.52", "O bonded to 4 Hf, 2.8 Å deep: 535.51", "O bonded to 3 Hf, 2.0 Å deep: 534.75", "O bonded to 3 Hf, 1.7 Å deep: 535.11", "O bonded to 3 Hf, 3.2 Å deep: 535.19"], "structure": {"about": "In Å, with z along the outward normal. The atoms with lines are numbered, and the rest of the species and the slab's nearest atoms follow.", "cell_ang": [[11.87, 0.0, 0.0], [-4.945, 11.033, 0.0], [0.0, 0.0, 26.0]], "atoms": ["Ru1 0.00 0.00 0.00", "O2 -0.92 2.26 -1.72", "C3 -0.73 -1.57 -1.29", "O4 -2.61 -0.11 1.49", "C5 -1.62 -0.07 0.91", "C6 1.43 -1.07 1.43", "C7 -0.98 -2.89 -0.58", "Hf8 -0.39 2.38 -4.09", "C 1.49 0.34 1.70", "C 1.99 0.98 0.54", "C 2.24 -0.02 -0.45", "C 1.91 -1.28 0.11", "H 1.09 -1.83 2.11", "H 1.20 0.82 2.62", "H 2.14 2.04 0.41", "H 2.62 0.16 -1.45", "H 1.94 -2.22 -0.42", "H -1.35 -3.64 -1.30", "H -1.75 -2.79 0.19", "H -0.08 -3.29 -0.12", "H -1.65 -1.23 -1.79", "H 0.09 -1.67 -2.02", "C -0.61 1.33 -1.08", "H -2.95 0.30 -1.87", "O 0.61 1.45 -5.60", "O 0.88 3.97 -4.42", "O -2.17 2.43 -5.26", "O 1.38 1.60 -3.13", "O -1.32 0.44 -3.85", "O -1.46 4.28 -3.65", "H 2.87 -3.55 -2.06", "O 2.00 -3.42 -2.44", "O 1.14 -1.01 -4.20", "O -2.14 -3.15 -3.65", "Hf -0.90 -1.58 -4.35", "O -3.70 0.28 -2.46", "H 1.89 2.37 -2.73", "O 4.15 0.55 -3.62", "O 0.23 -3.39 -4.40", "H -4.45 -1.32 -2.70", "H 1.16 -5.01 -2.69", "Hf -1.04 -5.00 -4.16", "H 3.46 3.85 -1.97", "Hf 2.35 0.58 -4.71", "Hf -3.38 0.82 -4.41", "Hf 2.21 -2.85 -4.40", "O 0.64 -5.75 -3.09"]}, "run_times": ["the ground state of a slab in VASP, in PBEsol and then r²SCAN and then HSE06, with its answer to a field (148 atoms): 3,728 s on 16 vCPUs (Intel Xeon).", "a core hole of a slab in VASP, in PBEsol and then r²SCAN and then HSE06, 8 runs (148 atoms): 2,083 to 2,837 s each on 16 vCPUs (AMD EPYC, Intel Xeon)."]}